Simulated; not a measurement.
{"formula": "Fe2Sb", "space_group": "P4/nmm", "property": "Mössbauer parameters", "of": {"nucleus": "121Sb"}, "method": {"name": "r²SCAN", "program": "dft", "known_error": "In our tests its isomer shifts missed 16 measured ones by 0.5 mm/s on average, and its quadrupole couplings missed 83 measured ones of various elements, three of them Sb's, by 10% in the median."}, "notes": ["The parameters are for atoms at rest. Velocities are for the γ ray of 37.13 keV. The coupling is eQVzz, for the ground level's tabulated quadrupole moment Q of −543 mb (Stone, IAEA, INDC(NDS)-0833, 2021).", "The hyperfine field rests on the calculated magnetic order, leaves out its orbital and dipolar parts, and isn't given as a value. At Sb in Pd₂MnSb it was 15% too large (Phys. Rev. C 13, OSTI 7362589).", "The isomer shift is against InSb, from the density at the nucleus by a straight line that is fitted to the measured shifts of 16 sites. In our tests that line put InSb itself at +0.47 mm/s, and not at zero. How well it ranks similar crystals hasn't been tested.", "Spin–orbit coupling is left out, which can move the gradients at and beside Sb. In our tests it moved some heavy elements' by next to nothing, and Bi's in Bi₂Se₃ by over half.", "The gradients are those of the magnetic state, whose order, uneven filling of the orbitals or slight distortion can give a site a gradient or an asymmetry that the structure's symmetry forbids.", "The remaining notes are on the crystal's structure and ground state.", "r²SCAN puts the magnetic metals Cr, Fe and Co too low in energy beside many of their compounds, so one that has been made can seem unstable, most of all where that element is among its competing phases.", "r²SCAN can give a metal moments that are too large, or that the real one lacks, and can choose the wrong order."], "values": {"sites": {"Sb": {"isomer_shift_mm_per_s": 0.81, "quadrupole_coupling_mm_per_s": 3.04, "Vzz_1e21_V_per_m2": -6.94, "asymmetry": 0, "Vzz_axis": "along c (towards a neighbouring Fe)", "contact_hyperfine_field_T": null}}}, "structure": {"origin_choice": 2, "cell": {"a": 4.025, "c": 6.038}, "sites": [["Fe", "2a", 0.75, 0.25, 0], ["Fe", "2c", 0.25, 0.25, 0.2398], ["Sb", "2c", 0.25, 0.25, 0.7025]], "relaxed_in": "r²SCAN", "starting_structure": "a guess, made by putting other elements into a known structure and scaling its cell"}, "ground_state": {"method": "r²SCAN", "program": "dft", "energy_above_hull_meV_per_atom": 42, "magnetic_order": "antiferromagnetic"}, "notes_on_the_results": {"notes": ["At Sb the calculation gives a contact hyperfine field of size 28.9 T.", "By Löwdin's projections, Sb's valence shell holds 1.72 s and 3.83 p electrons, of which the p orbital along the axis of Vzz holds 1.33 electrons, and the two across it 1.25 each on average. These counts move charge from anions to cations, so they compare only between sites with like neighbours, and to about 0.03 electron. In our tests an imbalance of under 0.2 electron followed the gradient poorly. In a few test crystals an s electron was worth about −19 mm/s of shift, and a p electron +1."]}, "run_times": {"this_property": ["r²SCAN single point with electric field gradients, 2 runs (12 atoms, spin-polarised): 29 s (432 k-points) and 51 s (968 k-points) on 16 vCPUs (AMD EPYC).", "r²SCAN single point (12 atoms, 432 k-points, spin-polarised): 39 s on 16 vCPUs (AMD EPYC).", "Together these used 32 vCPU-minutes."]}}